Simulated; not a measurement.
{"formula": "Sc2Zr3C4", "space_group": "C2/m", "property": "electric field gradients and quadrupole couplings", "method": {"name": "r²SCAN", "program": "dft", "known_error": "In our tests on 74 crystals, none a known magnet or with a U, 83 quadrupole couplings lay typically 10% from the measured ones, but small ones can be far off, and in four salts with nearly degenerate d orbitals Fe's Mössbauer splittings were mostly 1.6 to 3 times too large."}, "notes": ["The gradients are for atoms at rest. Vzz is the tensor's principal value of largest size. A coupling is the size of eQVzz/h, for the isotope's tabulated quadrupole moment Q (Stone, IAEA, INDC(NDS)-0833, 2021). A site's number counts its element's sites in the structure's order.", "The gradients are those of the magnetic state, whose order, uneven filling of the orbitals or slight distortion can give a site a gradient or an asymmetry that the structure's symmetry forbids. Where it makes a site's atoms differ, the largest is given. An NQR line leaves out the hyperfine field of that order, which would split it."], "caution": "Some of these results are doubtful; see the notes after them.", "structure": {"cell": {"a": 11.087, "b": 3.333, "c": 8.25, "beta": 120.56}, "sites": [["Sc", "4i", 0.3881, 0, 0.6112], ["Zr", "2a", 0, 0, 0], ["Zr", "4i", 0.2039, 0, 0.8094], ["C", "4i", 0.2059, 0, 0.301], ["C", "4i", 0.3988, 0, 0.0995]], "relaxed_in": "r²SCAN", "starting_structure": "a calculated one from the Alexandria database"}, "values": {"sites": {"Sc": {"Vzz_1e21_V_per_m2": -4.24, "asymmetry": 0.12, "Vzz_axis": "towards a neighbouring C", "isotope": "45Sc", "quadrupole_coupling_size_MHz": 22.5, "highest_NQR_line_MHz": 4.82}, "Zr1": {"Vzz_1e21_V_per_m2": -1.05, "asymmetry": 0.16, "isotope": "91Zr", "quadrupole_coupling_size_MHz": 4.47, "highest_NQR_line_MHz": 1.33}, "Zr2": {"Vzz_1e21_V_per_m2": 13.3, "asymmetry": 0.04, "isotope": "91Zr", "quadrupole_coupling_size_MHz": 56.4, "highest_NQR_line_MHz": 16.9}, "C1": {"Vzz_1e21_V_per_m2": 0.76, "asymmetry": 0.06}, "C2": {"Vzz_1e21_V_per_m2": 0.22, "asymmetry": 0.85}}}, "ground_state": {"method": "r²SCAN", "program": "dft", "energy_above_hull_meV_per_atom": 16, "magnetic_order": "ferromagnetic", "kind_of_order_is_decided_in_this_method": false}, "notes_on_the_results": {"notes": ["At Zr1, Zr2, C1 and C2, a coarser mesh of k-points may change the gradient by up to a quarter, or by 0.04 × 10²¹ V/m² where it is small.", "Where the asymmetry is near 1, Vzz's sign and axis say little.", "The remaining notes are on the crystal's structure and ground state.", "The magnetic order is undecided, since no order with opposed spins was tried. DFT often gives a metal weak moments that the real one lacks, so this one's may not be real."]}, "run_times": {"this_property": ["r²SCAN single point with electric field gradients, 2 runs (9 atoms, spin-polarised): 51 s (1,600 k-points) and 98 s (3,267 k-points) on 16 vCPUs (AMD EPYC)."]}}